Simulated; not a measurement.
{"formula": "KAuSe5", "space_group": "Ibam", "property": "electric field gradients and quadrupole couplings", "method": {"name": "r²SCAN+rVV10", "program": "dft", "known_error": "These runs use's own PAW data, which differ from the ground state's."}, "notes": ["The gradients are for atoms at rest. Vzz is the tensor's principal value of largest size. A coupling is the size of eQVzz/h, for the isotope's tabulated quadrupole moment Q (Stone, IAEA, INDC(NDS)-0833, 2021). A site's number counts its element's sites in the structure's order.", "Spin–orbit coupling is left out, which can move the gradients at and beside Au. In our tests it moved some heavy elements' by next to nothing, and Bi's in Bi₂Se₃ by over half.", "The remaining notes are on the crystal's structure and ground state.", "The gap in r²SCAN+rVV10 is typically 20 to 30% too narrow, by our tests."], "values": {"sites": {"K1": {"Vzz_1e21_V_per_m2": -0.55, "asymmetry": 0.55, "isotope": "39K", "quadrupole_coupling_size_MHz": 0.805, "highest_NQR_line_MHz": 0.423}, "K2": {"Vzz_1e21_V_per_m2": 1.22, "asymmetry": 0.4, "isotope": "39K", "quadrupole_coupling_size_MHz": 1.78, "highest_NQR_line_MHz": 0.914}, "Au": {"Vzz_1e21_V_per_m2": -42.7, "asymmetry": 0.07, "Vzz_axis": "towards a neighbouring Se", "isotope": "197Au", "quadrupole_coupling_size_MHz": 565, "highest_NQR_line_MHz": 283}, "Se1": {"Vzz_1e21_V_per_m2": -55.3, "asymmetry": 0.4}, "Se2": {"Vzz_1e21_V_per_m2": 49.8, "asymmetry": 0.73}, "Se3": {"Vzz_1e21_V_per_m2": -61.4, "asymmetry": 0.34}}}, "structure": {"cell": {"a": 8.509, "b": 11.302, "c": 16.48}, "sites": [["K", "4a", 0, 0, 0.25], ["K", "4d", 0.5, 0, 0], ["Au", "8g", 0, 0.3701, 0.25], ["Se", "8j", 0.0606, 0.1502, 0], ["Se", "16k", 0.2114, 0.3715, 0.1507], ["Se", "16k", 0.2262, 0.1693, 0.1138]], "relaxed_in": "r²SCAN+rVV10", "starting_structure": "a measured one from the Crystallography Open Database"}, "ground_state": {"method": "r²SCAN+rVV10", "program": "dft", "energy_above_hull_meV_per_atom": 17, "magnetic_order": "none"}, "notes_on_the_results": {"notes": ["Among the atoms of Au, Vzz lies along 2 different directions.", "By Löwdin's projections in the DFT code, Au's d orbitals hold 9.68 electrons, and dxy + dx²−y² − (dxz + dyz)/2 − dz² is +0.22, with z along the axis of Vzz. These counts move charge from anions to cations, so they compare only between sites with like neighbours, and to about 0.03 electron. A positive imbalance makes Vzz more positive, but uneven p orbitals, which aren't counted, often outweigh it.", "The gradient at Au is less sure than the known error says. Those of linear gold(I) were 11 to 38% too small, and those of square-planar gold(III) up to 1.9 mm/s off, most of all where the measured one is near zero."]}, "run_times": {"this_property": ["r²SCAN+rVV10 single point with electric field gradients (28 atoms, 72 k-points): 75 s on 4 vCPUs (Intel Xeon).", "r²SCAN+rVV10 single point (28 atoms, 72 k-points): 34 s on 16 vCPUs (AMD EPYC).", "Together these used 14 vCPU-minutes."]}}